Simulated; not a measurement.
{"formula": "Fr2Li2SiO4", "space_group": "P-1", "property": "relaxed structure and formation energy", "method": {"name": "r²SCAN", "program": "dft", "known_error": "On oxides and halides in our tests, it missed measured formation enthalpies by 0.07 eV per atom and volumes by 1% on average."}, "notes": ["The values with spin–orbit coupling rest on a further run, with no atom moved. All the others leave it out.", "The hull is built from a list of measured and predicted phases of these elements, in the same method. Most of those were relaxed by a learned potential and then loosely by DFT, which in a few left the potential's cell as it was.", "A label such as Fr1 counts that element's sites, in the structure's order.", "Our list of phases has no other structure of this formula, so none was compared.", "Nearly all the compounds of Fr from which the hull is built are copies of like elements' compounds, so a missing competing phase is likelier than usual.", "Francium has no stable isotope, so this crystal is radioactive.", "The gap in r²SCAN is typically 20 to 30% too narrow, by our tests."], "structure": {"cell": {"a": 5.597, "b": 5.826, "c": 9.632, "alpha": 83.44, "beta": 77.12, "gamma": 87.32}, "sites": [["Fr", "2i", 0.014, 0.1548, 0.2932], ["Fr", "2i", 0.2804, 0.7357, 0.02], ["Li", "2i", 0.1983, 0.5885, 0.4231], ["Li", "2i", 0.4362, 0.1884, 0.4405], ["Si", "2i", 0.3627, 0.3144, 0.6952], ["O", "2i", 0.152, 0.358, 0.5959], ["O", "2i", 0.2447, 0.2012, 0.8565], ["O", "2i", 0.4244, 0.8582, 0.3941], ["O", "2i", 0.4929, 0.4474, 0.301]], "relaxed_in": "r²SCAN", "before_relaxation": {"source": "a guess, made by putting other elements into another crystal's structure, with its cell estimated from like compounds, by learned potentials and a fit to DFT's volumes", "space_group": "P-1", "cell": {"a": 5.654, "b": 5.848, "c": 9.504, "alpha": 83.83, "beta": 76.72, "gamma": 87.28}, "sites": [["Fr", "2i", 0.019, 0.1551, 0.2844], ["Fr", "2i", 0.289, 0.7331, 0.016], ["Li", "2i", 0.1992, 0.5907, 0.4219], ["Li", "2i", 0.4356, 0.1854, 0.4398], ["Si", "2i", 0.3564, 0.3157, 0.7029], ["O", "2i", 0.1466, 0.3578, 0.5997], ["O", "2i", 0.2333, 0.2086, 0.8701], ["O", "2i", 0.4279, 0.8621, 0.3872], ["O", "2i", 0.4968, 0.4424, 0.2954]]}}, "values": {"formation_energy_eV_per_atom": -2.317, "energy_above_hull_meV_per_atom": 0, "band_gap_eV": 3.86, "gap_is_direct": false, "least_direct_gap_eV": 4.0, "density_g_per_cm3": 6.03, "volume_Å3_per_atom": 16.89, "magnetic_order": "none", "formation_energy_with_spin_orbit_eV_per_atom": -2.32, "band_gap_with_spin_orbit_eV": 3.87, "least_direct_gap_with_spin_orbit_eV": 4.0, "dimensions_of_bonding": 3, "is_polar": false, "nearest_neighbours_Å": {"Si–O": 1.62, "Li–O": 1.89, "Fr–O": 2.94, "Fr–Li": 3.04}, "neighbours": {"Fr1": "6 Li at 3.04 to 3.65 Å, 11 O at 3.07 to 4.18 Å, 2 Si at 3.51 and 3.66 Å and 2 Fr at 3.73 and 3.81 Å [1 more O at 4.56 Å]", "Fr2": "6 O at 2.94 to 3.68 Å, 3 Fr (1 at 3.60, 1 at 3.73 and 1 at 3.81 Å), 1 Si at 3.72 Å and 1 Li at 3.81 Å [2 more O at 3.94 to 4.01 Å]", "Li1 and Li2": "4 O at 1.89 to 2.21 Å, 2 Si (1 at 2.53 to 2.58 and 1 at 3.19 to 3.20 Å), 3 Li (2 at 2.51 to 2.64 and 1 at 3.07 Å) and 2 Fr at 3.04 to 3.25 Å", "Si": "4 O (1 at 1.62, 1 at 1.65 and 2 at 1.67 Å) [SiO₄ tetrahedron, angles 105 to 113°]", "O1 and O3": "1 Si at 1.67 Å, 3 Li at 1.91 to 2.21 Å and 2 Fr at 3.07 to 3.43 Å", "O2": "1 Si at 1.62 Å and 7 Fr (4 at 2.94 to 3.22 and 3 at 3.68 to 4.18 Å)", "O4": "1 Si at 1.65 Å, 2 Li at 1.89 and 2.00 Å and 4 Fr at 3.26 to 3.43 Å"}, "lowest_mixture_of_other_formulas": [{"formula": "Fr6Si2O7", "space_group": "P2_1/c", "share_of_atoms": 0.556, "formation_energy_eV_per_atom": -2.21, "structure_is_by_analogy": true}, {"formula": "Li8SiO6", "space_group": "P6_3cm", "share_of_atoms": 0.278, "formation_energy_eV_per_atom": -2.328, "structure_is_from": "the Materials Project"}, {"formula": "Li4SiO4", "space_group": "P-1", "share_of_atoms": 0.167, "formation_energy_eV_per_atom": -2.551, "structure_is_from": "the Materials Project"}], "energy_above_that_mixture_meV_per_atom": -17}, "notes_on_the_results": {"notes": ["DFT reaches this structure both by itself and after a learned potential has taken the relaxation's first steps. No distortion of lower symmetry was looked for, except any that an order of spins or orbitals brings, so the crystal may be unstable against one.", "Through its 4 O, each Li shares edges with 2 Li and 1 Si, and corners with 3 Li (Li–O–Li 103 to 142°) and 2 Si. Through its 4 O, Si shares edges with 2 Li, and corners with 4 Li. That count leaves out Fr.", "The formation energy is relative to bcc Fr (a calculated form, as the solid has never been made), bcc Li, diamond Si and O₂ molecules.", "The relaxed crystal is itself among the listed phases, one built by analogy with a form of Cs₂Li₂SiO₄.", "No moments survive from a start with parallel spins.", "The band gap is indirect, from the zone-boundary point k = (0, 0.5, 0.5) to Γ. The least direct gap lies at Γ. Here k is in the reciprocal axes of the conventional cell."]}, "run_times": {"relaxation_and_ground_state": ["The learned potential PET-MAD, first guess at the structure, which DFT may not use (18 atoms): 10 s on 4 vCPUs (AMD EPYC).", "r²SCAN single point, 3 runs (18 atoms): from 19 s (32 k-points, spin-polarised) to 31 s (144 k-points) on 16 vCPUs (Intel Xeon), summing to 81 s.", "r²SCAN single point (18 atoms, 24 k-points): 20 s on 4 vCPUs (Intel Xeon).", "r²SCAN relaxation, 2 runs (18 atoms): 21 s (24 k-points, 6 steps) and 74 s (36 k-points, 13 steps) on 16 vCPUs (Intel Xeon).", "r²SCAN single point with band energies, 2 runs (18 atoms, 32 k-points): 15 s (bands at 29 k-points) and 20 s (bands at 131 k-points) on 16 vCPUs (Intel Xeon).", "r²SCAN+SOC single point with band energies (18 atoms, 24 k-points, bands at 14 k-points): 66 s on 16 vCPUs (Intel Xeon).", "Together these used 76 vCPU-minutes."]}}